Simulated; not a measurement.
{"material": "amorphous Hf₅₉Si₁₈Al₁₅Ti₈ oxide", "family": "amorphous high-κ oxides", "design": {"base": "Hf", "second": "Al", "second_percent": 15, "third": "Si", "third_percent": 18, "fourth": "Ti", "fourth_percent": 8, "nitrogen": 0}, "nominal_atomic_percent": {"Al": 5.13, "Hf": 20.17, "O": 65.81, "Si": 6.15, "Ti": 2.74}, "method": "One cell of this glass, which learned potentials quenched from the melt and DFT then relaxed. One cell's values scatter about the glass's. Springs kept the hot anions from pairing. So fast a quench leaves more disorder than a real glass has, and the composition may really crystallise or unmix. VASP then calculated the cells in r²SCAN+rVV10 at one k-point, without spin. A cell counts as relaxed if no force is over 0.15 eV/Å. A learned potential proposes how the ions follow a strain or a field, and directions in which it slides are pinned. That can leave one cell's modulus a fifth too high. The moduli are Voigt's averages, an upper bound. Neighbours are counted within 1.32 times the cation's usual distance to its three nearest anions, and their means are over the cations. The mean bond length averages each kind of bond's median. The formation energy is from the elements' crystals and molecules, whose runs had their own cutoff and k-meshes, with no correction. The electrons' responses are plain r²SCAN's. The spectrum is of independent electrons on a finer mesh, with the empty bands raised by HSE06's shift. Tauc's line is fitted where α is 30,000 to 200,000 per cm, and no gap is given where it ends well below the cells' lowest transitions. The index is at 633 nm, from ε∞ in a finite field, with that spectrum's dispersion.", "check_against_measurements": {"summary": "Against measurements on dense films and bulk glasses of oxides and oxynitrides, this method's mean error, and its root-mean-square error in a change, were: density 1% low and 5% (45 cases); Young's modulus 18% low and 21% (29 cases); index 1% high and 3% (34 cases); dielectric constant κ 3% low and 37% (76 cases); Tauc gap 13% low and 23% (31 cases, and 1 with no value). Over amorphous materials of all sorts, they were 1% high and 2% for 50 bond lengths, and 1% high and 13% for 53 coordination numbers. No formation energy or thermal conductivity was compared.", "properties": {"density": {"bar": "met", "least_change_taken_as_resolved": "12%"}, "Young's modulus": {"bar": "missed, with an error in a change of 21% (23% among films), against a bar of 11% and 64% for predicting no change", "least_change_taken_as_resolved": "26%"}, "refractive index": {"bar": "missed, with an error in a change of 4.1% among films, against a bar of 3.5% and 19% for predicting no change", "least_change_taken_as_resolved": "7%"}, "dielectric constant κ": {"bar": "missed, with an error in a change of 37% (45% among films), against a bar of 15% and 90% for predicting no change", "least_change_taken_as_resolved": "57%"}, "Tauc gap": {"bar": "missed, with an error in a change of 23%, against a bar of 9% and 39% for predicting no change", "least_change_taken_as_resolved": "26%"}, "mean bond length": {"bar": "missed, with an error in a change of 2.7% among films, against a bar of 2% and 22% for predicting no change", "least_change_taken_as_resolved": "4%"}, "mean coordination number": {"bar": "missed, with an error in a change of 13% (15% among films), against a bar of 10% and 69% for predicting no change", "least_change_taken_as_resolved": "17%"}}}, "atoms_in_the_cell": {"Al": 4, "Hf": 20, "O": 66, "Si": 7, "Ti": 3}, "density_g_per_cm3": 7.16, "youngs_modulus_gpa": 141.862, "mean_coordination": 5.794, "mean_bond_length_angstrom": 2.009, "formation_energy_ev_per_atom": -3.45, "bulk_modulus_gpa": 98.098, "shear_modulus_gpa": 56.34, "failures": [], "structure_from_the_learned_potential": {"cubic_cell_side_angstrom": 10.603, "positions_angstrom": {"Al": [[4.6, 7.893, 7.508], [7.098, 9.355, 8.789], [8.019, 8.676, 1.535], [9.666, 7.77, 7.435]], "Hf": [[5.788, 0.067, 3.08], [8.06, 6.129, 10.341], [1.819, 7.611, 9.614], [7.07, 2.9, 9.03], [10.409, 10.486, 8.62], [6.841, 3.44, 4.952], [4.693, 5.77, 4.421], [4.757, 0.724, 8.457], [3.828, 2.403, 2.76], [3.386, 3.494, 6.404], [4.355, 4.856, 9.586], [3.181, 8.827, 3.353], [0.866, 5.089, 5.089], [6.619, 8.369, 5.374], [2.718, 5.565, 1.712], [0.596, 4.774, 8.899], [5.22, 7.932, 0.192], [8.023, 0.922, 6.448], [10.226, 5.542, 1.906], [3.286, 10.543, 0.683]], "O": [[7.019, 10.404, 5.15], [1.911, 0.583, 6.058], [6.436, 6.864, 4.017], [4.656, 9.183, 1.861], [5.072, 2.805, 8.882], [6.825, 7.08, 1.572], [3.424, 3.671, 0.505], [0.751, 6.978, 5.789], [4.75, 1.093, 1.492], [8.909, 6.377, 3.532], [1.166, 5.806, 3.252], [6.533, 4.827, 9.761], [3.852, 4.396, 2.978], [1.128, 2.963, 9.673], [1.239, 3.151, 6.194], [9.27, 2.044, 2.146], [1.147, 4.108, 1.436], [0.233, 1.454, 4.197], [0.276, 6.875, 8.552], [3.608, 0.345, 3.69], [7.316, 8.153, 10.168], [2.211, 5.627, 9.958], [1.924, 9.613, 1.979], [7.015, 2.569, 6.822], [7.898, 4.893, 5.901], [10.115, 3.982, 3.763], [0.729, 9.271, 10.126], [8.008, 8.747, 3.402], [4.999, 9.255, 4.444], [8.414, 2.131, 4.659], [6.994, 0.56, 8.254], [5.473, 9.756, 9.642], [2.179, 1.674, 1.395], [1.237, 7.068, 1.087], [8.881, 9.215, 8.295], [7.113, 10.311, 1.582], [4.407, 6.112, 0.7], [9.448, 9.85, 1.331], [5.116, 4.18, 5.686], [9.928, 5.209, 10.397], [3.334, 8.645, 10.412], [0.512, 9.022, 7.185], [5.654, 2.029, 3.744], [2.672, 2.527, 4.428], [0.022, 8.403, 3.403], [8.448, 6.449, 8.055], [8.852, 8.003, 5.692], [7.265, 2.093, 0.175], [2.714, 7.703, 7.633], [4.894, 7.112, 5.947], [8.723, 3.907, 8.428], [3.558, 6.918, 3.135], [9.346, 7.396, 1.11], [10.339, 4.96, 6.927], [4.259, 1.566, 6.564], [2.818, 5.183, 5.379], [6.491, 4.675, 3.383], [3.054, 4.41, 8.064], [4.229, 9.737, 7.171], [9.862, 0.995, 7.08], [2.509, 8.88, 5.27], [9.472, 0.939, 9.957], [8.195, 5.103, 1.608], [4.827, 6.865, 8.968], [3.108, 0.717, 9.485], [6.426, 8.481, 7.387]], "Si": [[7.33, 6.0, 2.818], [1.892, 2.995, 0.476], [1.395, 1.847, 5.218], [1.661, 8.132, 6.442], [9.668, 2.433, 3.643], [8.731, 5.031, 7.248], [9.245, 7.938, 4.08]], "Ti": [[0.279, 8.763, 1.482], [8.499, 0.98, 0.892], [3.63, 0.039, 5.669]]}}, "structure_relaxed_by_dft": {"cubic_cell_side_angstrom": 10.558, "positions_angstrom": {"Al": [[4.583, 7.858, 7.479], [7.076, 9.341, 8.762], [7.985, 8.638, 1.489], [9.611, 7.784, 7.412]], "Hf": [[5.782, 0.05, 3.063], [8.071, 6.09, 10.276], [1.798, 7.583, 9.583], [7.018, 2.933, 8.98], [10.441, 10.51, 8.571], [6.795, 3.383, 4.939], [4.67, 5.716, 4.407], [4.745, 0.723, 8.4], [3.782, 2.361, 2.771], [3.373, 3.458, 6.42], [4.304, 4.847, 9.538], [3.169, 8.77, 3.338], [0.864, 5.062, 5.058], [6.588, 8.315, 5.357], [2.707, 5.529, 1.706], [0.66, 4.727, 8.797], [5.216, 7.876, 0.202], [8.019, 0.886, 6.453], [10.191, 5.487, 1.878], [3.28, 10.474, 0.651]], "O": [[6.996, 10.349, 5.147], [1.916, 0.589, 6.132], [6.399, 6.822, 3.984], [4.643, 9.125, 1.857], [5.004, 2.864, 8.742], [6.813, 7.033, 1.547], [3.399, 3.629, 0.485], [0.755, 6.956, 5.729], [4.721, 1.07, 1.499], [8.884, 6.349, 3.507], [1.165, 5.783, 3.227], [6.493, 4.828, 9.72], [3.831, 4.347, 2.975], [1.084, 2.914, 9.633], [1.206, 3.143, 6.228], [9.233, 2.026, 2.128], [1.148, 4.062, 1.447], [0.244, 1.408, 4.195], [0.277, 6.845, 8.493], [3.58, 0.331, 3.69], [7.318, 8.142, 10.124], [2.219, 5.617, 9.961], [1.934, 9.564, 1.96], [7.028, 2.556, 6.815], [7.819, 4.898, 5.872], [10.074, 3.939, 3.763], [0.758, 9.283, 10.079], [7.962, 8.712, 3.369], [4.978, 9.204, 4.419], [8.377, 2.08, 4.649], [6.944, 0.586, 8.248], [5.437, 9.717, 9.613], [2.158, 1.632, 1.395], [1.234, 7.057, 1.083], [8.848, 9.27, 8.22], [7.074, 10.268, 1.542], [4.407, 6.061, 0.71], [9.399, 9.819, 1.281], [5.096, 4.145, 5.699], [9.942, 5.196, 10.347], [3.336, 8.581, 10.36], [0.512, 9.001, 7.157], [5.618, 2.002, 3.745], [2.648, 2.504, 4.478], [0.031, 8.4, 3.385], [8.402, 6.468, 8.02], [8.815, 7.981, 5.669], [7.178, 2.102, 0.173], [2.705, 7.666, 7.601], [4.878, 7.075, 5.922], [8.675, 3.952, 8.42], [3.544, 6.868, 3.126], [9.32, 7.37, 1.09], [10.274, 4.959, 6.866], [4.289, 1.547, 6.51], [2.816, 5.136, 5.374], [6.476, 4.622, 3.369], [2.871, 4.407, 8.052], [4.219, 9.686, 7.15], [9.876, 1.063, 7.027], [2.498, 8.861, 5.252], [9.406, 0.966, 9.873], [8.172, 5.057, 1.587], [4.804, 6.825, 8.923], [3.079, 0.735, 9.414], [6.402, 8.452, 7.37]], "Si": [[7.308, 5.953, 2.802], [1.869, 2.948, 0.473], [1.352, 1.823, 5.272], [1.652, 8.098, 6.413], [9.629, 2.387, 3.634], [8.674, 5.049, 7.203], [9.21, 7.913, 4.056]], "Ti": [[0.278, 8.74, 1.48], [8.438, 0.995, 0.852], [3.62, 0.034, 5.644]]}}, "run_times": ["melt and quench on the learned potential PET-MAD-S 1.6 (with VASP's single points, to correct its pressure), 6 runs (97 to 102 atoms): 3,340 to 4,161 s each on 4 vCPUs (Intel Xeon).", "r²SCAN+rVV10 relaxation in VASP, 6 runs (97 to 102 atoms): 476 to 1,148 s each on 16 vCPUs (AMD EPYC, Intel Xeon).", "r²SCAN response to a field in VASP, 4 runs (97 to 102 atoms): 1,131 to 2,130 s each on 16 vCPUs (AMD EPYC, Intel Xeon).", "r²SCAN+rVV10 force constants in VASP, 4 runs (97 to 102 atoms): 578 to 878 s each on 16 vCPUs (AMD EPYC, Intel Xeon).", "r²SCAN+rVV10 elastic constants in VASP, 5 runs (97 to 102 atoms): 1,056 to 2,613 s each on 16 vCPUs (AMD EPYC, Intel Xeon).", "HSE06 levels in VASP, 4 runs (97 to 102 atoms): 162 to 245 s each on 16 vCPUs (AMD EPYC, Intel Xeon).", "r²SCAN optical spectrum in VASP, 4 runs (97 to 102 atoms): 640 to 1,044 s each on 16 vCPUs (AMD EPYC).", "r²SCAN+rVV10 elastic constants in VASP, with no result: 1,344 s on 16 vCPUs (Intel Xeon)."]}